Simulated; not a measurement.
{"formula": "Hf4Co", "space_group": "I4/m", "property": "relaxed structure and formation energy", "method": {"name": "r²SCAN", "program": "dft", "known_error": "On magnetic metals in our tests, it missed measured formation enthalpies by 0.08 eV per atom and volumes by 2% on average. Its competing phases and elements may have used any of our builds. Put on one zero, their energies agreed within 0.13 meV per atom in nine of ten, but about one magnetic run in fifty ended in another state."}, "notes": ["A learned potential took the relaxation's first steps, and DFT finished it. No distortion of lower symmetry was looked for, except any that an order of spins or orbitals brings, so the crystal may be unstable against one.", "The values with spin–orbit coupling rest on a further run, with no atom moved and the spins started along c. All the others leave it out.", "The hull is built from a list of measured and predicted phases of these elements, in the same method. Most of those were relaxed by a learned potential and then loosely by DFT, which in a few left the potential's cell as it was.", "In our tests the cohesive energies of 22 transition metals missed by 0.4 eV per atom on average, and a compound carries its elements' errors in proportion.", "The states at the Fermi level are averaged over about 0.1 eV.", "The formation energy is relative to hcp Hf and ferromagnetic fcc Co (lower in r²SCAN than its usual form).", "Our list of phases has no other structure of this formula, so none was compared.", "r²SCAN puts the magnetic metals Cr, Fe and Co too low in energy beside many of their compounds, so one that has been made can seem unstable, most of all where that element is among its competing phases. In our tests, the formation energies of CoSb, Co₂P, Zr₂Co, HfCo₂, FeGe, FeSi and Cr₃Si lay about 0.1 to 0.2 eV per atom above measured ones, but those of Pt's alloys with Cr or Fe (CrPt₃, FePt, FePt₃ and Fe₃Pt) lay about as far below.", "r²SCAN can give a metal moments that are too large, or that the real one lacks, and can choose the wrong order."], "caution": "Some of these results are doubtful; see the notes after them.", "structure": {"cell": {"a": 7.852, "c": 3.208}, "sites": [["Hf", "8h", 0.2273, 0.4179, 0], ["Co", "2a", 0, 0, 0]], "relaxed_in": "r²SCAN", "before_relaxation": {"source": "a calculated one from the Alexandria database", "space_group": "I4/m", "cell": {"a": 7.739, "c": 3.262}, "sites": [["Hf", "8h", 0.2269, 0.4173, 0], ["Co", "2a", 0, 0, 0]]}}, "values": {"formation_energy_eV_per_atom": -0.094, "energy_above_hull_meV_per_atom": 71, "cohesive_energy_eV_per_atom": 6.13, "band_gap_eV": 0.0, "states_at_fermi_level_per_eV_per_atom": 0.98, "unenhanced_sommerfeld_coefficient_mJ_per_K2_per_mol_of_atoms": 2.32, "density_g_per_cm3": 12.98, "volume_Å3_per_atom": 19.78, "magnetic_order": "ferromagnetic", "kind_of_order_is_decided_in_this_method": true, "net_moment_μB_per_formula_unit": 1.44, "formation_energy_with_spin_orbit_eV_per_atom": -0.099, "band_gap_with_spin_orbit_eV": 0.0, "states_at_fermi_level_with_spin_orbit_per_eV_per_atom": 0.98, "dimensions_of_bonding": 3, "is_polar": false, "nearest_neighbours_Å": {"Hf–Co": 2.75}, "neighbours": {"Hf": "2 Co at 2.75 Å (71° apart) and 11 Hf (10 at 3.11 to 3.21 and 1 at 3.79 Å) [1 more Co at 3.74 Å]", "Co": "8 Hf at 2.75 Å [cube]"}, "shortest_distances_of_other_pairs_Å": {"Co–Co": 3.21}, "lowest_mixture_of_other_formulas": [{"formula": "Hf", "share_of_atoms": 0.6}, {"formula": "HfCo", "space_group": "Pm-3m", "share_of_atoms": 0.4, "formation_energy_eV_per_atom": -0.412, "structure_is_from": "the Materials Project"}], "energy_above_that_mixture_meV_per_atom": 71}, "notes_on_the_results": {"notes": ["A distortion to a lower symmetry strains the crystal by up to 2.5% and shifts atoms by up to 0.10 Å, which is averaged out in the structure that is given."]}, "run_times": {"relaxation_and_ground_state": ["The learned potential PET-OMat, first guess at the structure, which DFT may not use (5 atoms): 8 s on 4 vCPUs (Intel Xeon).", "r²SCAN single point, 7 runs: from 7 s (5 atoms, 375 k-points, light settings) to 29 s (5 atoms, 1,029 k-points, spin-polarised) on 4 vCPUs (AMD EPYC), summing to 1.9 min.", "r²SCAN single point, 10 runs (spin-polarised): from 12 s (10 atoms, 192 k-points, light settings) to 79 s (20 atoms, 192 k-points, light settings) on 16 vCPUs (AMD EPYC), summing to 5.9 min.", "r²SCAN relaxation, 3 runs (spin-polarised): from 15 s (5 atoms, 375 k-points, 6 steps) to 89 s (10 atoms, 648 k-points, 5 steps) on 16 vCPUs, summing to 3.1 min.", "r²SCAN single point with band energies (5 atoms, 864 k-points, bands at 608 k-points, spin-polarised): 30 s on 16 vCPUs (AMD EPYC).", "r²SCAN single point with density of states (5 atoms, 192 k-points, 1,536-point k-mesh for the density of states, spin-polarised): 16 s on 16 vCPUs (AMD EPYC).", "r²SCAN+SOC single point with density of states (5 atoms, 192 k-points, 1,536-point k-mesh for the density of states): 41 s on 16 vCPUs (AMD EPYC).", "Together these used 2.9 vCPU-hours."]}}